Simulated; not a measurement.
{"material": "amorphous SiO₂/largely crystalline HfO₂ with an oxide layer of 50% Mo and 50% P", "family": "dipole layers between amorphous silica and largely crystalline hafnia", "design": {"dopant": "Mo", "codopant": "P", "share": 50}, "added_cations_1e14_per_cm2": {"Mo": 3.63, "P": 3.63}, "method": "Learned potentials made this structure. NEP89 quenched the two films, and PET-MAD relaxed them, and then, with every mass set to 25 u, melted the middle of the stack at 5000 K, held it at 3200 K for 4.5 ps, cooled it to 1400 K in 9 ps and then to 100 K, and relaxed it. r²SCAN at 500 eV (PAW, Γ point, dipole correction) then relaxed it for up to 12 steps, towards 0.12 eV/Å. Atoms tagged 0 stayed where the potentials put them, and those tagged 2 moved as one body. The undoped stacks' and crystalline oxides' values were calculated beforehand in the DFT code, with the same PAW files. A threshold shift is the vacuum step of a blank, which is the same stack with a layer of HfO₂, less this stack's. In trials with P alone, no chain of bonds joined the silica to the hafnia in 3 of 16 cells. The shift of such a cell is that of two separate faces with the oxide between them, and not of a bonded gate stack.", "check_against_measurements": "This method missed its check: for six elements, differences between mean shifts were 0.32 V off, where 0.25 was allowed and predicting no change gives 0.44. That supports a large change's direction, and not its size. The other quantities are unchecked. No measured shift was compared for Mo. No measured shift was compared for P.", "limits": "There is no silicon channel, gate metal or fixed charge, and the layer was put at the interface by hand. The potentials have no explicit long-range electrostatics. PET-MAD's energies favour large dipoles more than r²SCAN's do, so it probably exaggerates differences between layers. The slab's free faces can set its gap. The melt's height is fixed by an assumed volume for each oxide, which the added thickness mostly repeats.", "note": "This is one small glass. Its step scatters from glass to glass by 0.6 to 1.2 V, depending on the layer, so only the mean of many is a prediction. A state's shares are as the DFT code divides it among the atoms, and another division would give other shares.", "zero_of_the_shifts": "The blank only adds HfO₂ to HfO₂, which should shift nothing, yet its vacuum step lies 0.26 ± 0.05 V from that of the stack with no layer, for an unknown cause. So the zero of these shifts is unsure by about that much, and those from the blank were mostly more negative than the measured ones.", "threshold_shift_of_all_cells_V": {"mean": -0.335, "standard_error": 0.084, "cells": 124, "mean_from_the_stack_with_no_layer": -0.061}, "r2SCAN": {"vacuum_step_hafnia_less_silica_eV": 0.027, "slab_gap_eV": 2.836, "highest_filled_state_shares": {"Si": 0.0, "O": 0.95, "Hf": 0.05, "P": 0.0, "Mo": 0.0}, "lowest_empty_state_shares": {"Si": 0.0, "O": 0.4, "Hf": 0.05, "P": 0.01, "Mo": 0.54}, "threshold_shift_V": -1.555, "largest_force_left_eV_per_angstrom": 0.1, "dopants": {"Mo": {"effective_coordination_number": 3.78, "oxygen_bond_angstrom": 1.759, "share_of_its_oxygens_on_Si": 0.0, "share_of_its_oxygens_on_Hf": 0.69}, "P": {"effective_coordination_number": 3.97, "oxygen_bond_angstrom": 1.535, "share_of_its_oxygens_on_Si": 0.12, "share_of_its_oxygens_on_Hf": 0.69}}, "Si_O_Si_bridges": 47, "oxygens_on_one_Si": 2, "O_O_bonds": 0}, "structure_from_the_learned_potentials": {"cell_angstrom": [10.5, 10.5, 31.0], "elements": "Si O O O O O O O O O Si O Si O O Si Si Si O O O O Si O O O O O Si O O Si O O O Si Si O O O O O O O O Si O Si O O Si Si Si O Si Si Si Si O O Si O O Si O O O Si O O Si O O O Hf Hf Hf O O Hf Hf O O O O Hf O O O Hf O O Hf O O O Hf O O Hf Hf Hf O Hf O O O O Hf O Hf O O O Hf Hf O O O O Hf O Hf O Hf O O O O Hf O O O O O O O Hf O O O O Hf Hf O O O P O O P O O O O Mo O Mo Mo P Mo O O O O O O O P O O O O O", "tags": "101111111000101100001001001001001111110001001000101111111000110011000111211211111111222211121212121221211221222221112122212122121222112111211222111111111111111111111111111111", "positions_angstrom": [[6.649, 4.453, 11.794], [1.604, 3.578, 8.797], [8.851, 1.529, 10.05], [1.895, 1.26, 12.978], [7.596, 5.688, 12.262], [8.017, 9.606, 9.888], [7.284, 0.49, 11.953], [6.004, 4.744, 10.33], [5.437, 9.542, 10.704], [5.848, 6.997, 9.159], [1.526, 3.075, 7.264], [8.261, 9.441, 5.532], [8.302, 1.715, 11.593], [1.726, 1.472, 7.198], [9.599, 7.541, 12.187], [0.324, 8.406, 11.585], [8.939, 3.014, 6.178], [4.393, 4.19, 7.206], [9.164, 0.213, 7.655], [5.529, 4.785, 6.147], [3.464, 0.644, 10.794], [5.599, 0.946, 6.361], [9.341, 0.075, 6.038], [0.42, 9.956, 12.062], [7.541, 5.536, 7.717], [2.897, 3.779, 6.6], [3.291, 3.34, 11.072], [0.413, 10.182, 5.776], [8.28, 0.438, 8.976], [1.602, 7.392, 11.78], [4.138, 5.215, 8.438], [7.196, 8.347, 6.164], [1.327, 4.883, 10.976], [7.18, 8.253, 11.963], [0.204, 8.631, 9.99], [0.556, 1.092, 12.073], [1.596, 8.397, 9.208], [4.366, 1.91, 12.957], [1.435, 9.415, 8.016], [3.192, 10.084, 6.128], [8.231, 4.339, 5.475], [9.611, 1.633, 12.559], [5.116, 2.912, 7.901], [6.744, 0.899, 8.691], [8.319, 6.766, 9.978], [7.1, 5.345, 6.157], [7.702, 2.66, 7.202], [7.386, 6.855, 8.66], [2.97, 8.802, 9.969], [7.171, 6.848, 5.477], [1.778, 3.415, 10.404], [4.915, 5.786, 9.72], [3.35, 0.783, 12.414], [7.537, 3.114, 11.766], [4.111, 9.924, 9.915], [8.179, 7.038, 11.583], [6.97, 9.619, 11.139], [1.708, 10.411, 6.76], [7.702, 8.119, 7.694], [9.097, 1.572, 5.387], [3.974, 3.437, 12.56], [6.36, 4.244, 19.702], [4.488, 10.1, 8.357], [6.295, 1.896, 7.499], [1.751, 6.779, 9.167], [6.456, 7.429, 16.102], [5.653, 8.899, 6.182], [4.717, 10.113, 6.748], [10.487, 3.394, 6.689], [0.936, 2.089, 10.816], [2.122, 6.276, 10.7], [3.754, 6.151, 10.799], [4.712, 5.895, 25.613], [0.342, 7.355, 19.62], [4.928, 8.764, 16.527], [6.15, 9.398, 24.086], [2.214, 4.61, 21.459], [3.616, 3.788, 20.15], [2.003, 9.484, 19.451], [7.656, 0.515, 21.566], [10.26, 7.755, 21.459], [8.753, 9.183, 21.409], [8.908, 2.175, 21.68], [8.913, 4.096, 20.016], [2.27, 5.897, 25.562], [0.9, 2.397, 24.081], [9.962, 9.397, 25.613], [5.036, 0.648, 23.795], [1.242, 8.866, 16.972], [10.38, 2.712, 20.453], [2.913, 6.517, 19.976], [10.285, 7.647, 23.798], [0.797, 7.398, 15.633], [5.037, 7.646, 23.8], [4.643, 10.005, 18.246], [10.286, 4.148, 23.797], [0.934, 0.138, 17.932], [2.27, 2.397, 25.554], [5.326, 7.161, 20.345], [8.816, 4.146, 25.19], [6.153, 2.397, 24.091], [7.472, 3.965, 21.475], [9.962, 5.896, 25.613], [7.112, 7.658, 21.302], [0.906, 9.399, 21.96], [5.036, 4.146, 23.799], [2.312, 0.645, 23.599], [2.014, 3.672, 15.983], [0.901, 5.898, 24.087], [2.27, 9.401, 25.56], [3.564, 4.144, 25.187], [7.521, 2.4, 25.569], [7.564, 4.142, 23.606], [9.353, 7.281, 15.271], [2.06, 7.628, 18.448], [9.941, 5.587, 19.0], [7.564, 0.652, 23.606], [6.773, 9.951, 16.819], [7.563, 7.647, 23.605], [4.711, 9.396, 25.61], [3.564, 0.645, 25.185], [0.162, 1.119, 19.438], [6.15, 5.896, 24.089], [0.941, 4.421, 19.832], [3.565, 7.645, 25.188], [7.521, 9.4, 25.56], [9.394, 9.8, 17.886], [2.314, 4.148, 23.6], [8.766, 6.582, 20.734], [8.815, 7.646, 25.189], [9.964, 2.395, 25.61], [10.285, 0.646, 23.795], [0.856, 6.013, 22.006], [6.645, 5.773, 22.026], [4.711, 2.394, 25.613], [6.395, 2.314, 21.904], [3.832, 5.909, 22.053], [2.623, 10.092, 21.276], [7.521, 5.898, 25.562], [6.292, 9.487, 21.948], [1.288, 2.735, 21.86], [2.313, 7.646, 23.604], [0.901, 9.397, 24.085], [8.816, 0.646, 25.189], [4.311, 8.006, 14.634], [10.021, 3.953, 17.427], [3.604, 8.443, 21.467], [4.023, 0.81, 18.673], [7.563, 4.987, 15.313], [3.729, 7.569, 17.419], [3.304, 9.12, 14.386], [7.245, 8.431, 19.192], [2.727, 1.141, 17.949], [1.844, 8.67, 14.363], [5.329, 4.287, 12.727], [7.695, 9.876, 18.32], [4.558, 4.799, 17.647], [10.333, 2.98, 15.985], [4.873, 3.754, 18.918], [1.812, 4.383, 14.672], [7.912, 6.44, 16.073], [3.646, 9.801, 13.023], [5.031, 1.968, 18.302], [0.372, 3.875, 14.273], [2.855, 4.052, 13.575], [8.384, 6.158, 17.769], [8.81, 2.59, 15.396], [3.821, 0.866, 20.204], [3.974, 7.001, 21.0], [1.776, 5.91, 14.708], [0.846, 6.349, 17.372], [0.451, 1.339, 16.391], [7.433, 0.721, 19.49], [3.623, 10.084, 15.554]]}, "structure_after_r2SCAN": {"cell_angstrom": [10.5, 10.5, 31.0], "elements": "Si O O O O O O O O O Si O Si O O Si Si Si O O O O Si O O O O O Si O O Si O O O Si Si O O O O O O O O Si O Si O O Si Si Si O Si Si Si Si O O Si O O Si O O O Si O O Si O O O Hf Hf Hf O O Hf Hf O O O O Hf O O O Hf O O Hf O O O Hf O O Hf Hf Hf O Hf O O O O Hf O Hf O O O Hf Hf O O O O Hf O Hf O Hf O O O O Hf O O O O O O O Hf O O O O Hf Hf O O O P O O P O O O O Mo O Mo Mo P Mo O O O O O O O P O O O O O", "tags": "101111111000101100001001001001001111110001001000101111111000110011000111211211111111222211121212121221211221222221112122212122121222112111211222111111111111111111111111111111", "positions_angstrom": [[6.705, 4.432, 11.76], [1.604, 3.578, 8.797], [8.889, 1.518, 10.038], [1.984, 1.164, 13.033], [7.65, 5.657, 12.236], [8.046, 9.599, 9.875], [7.363, 0.468, 11.96], [6.047, 4.732, 10.298], [5.497, 9.53, 10.681], [5.848, 6.997, 9.159], [1.526, 3.075, 7.264], [8.261, 9.441, 5.532], [8.374, 1.698, 11.594], [1.726, 1.472, 7.198], [9.631, 7.508, 12.176], [0.363, 8.382, 11.613], [8.939, 3.014, 6.178], [4.393, 4.19, 7.206], [9.164, 0.213, 7.655], [5.529, 4.785, 6.147], [3.487, 0.546, 10.873], [5.599, 0.946, 6.361], [9.341, 0.075, 6.038], [0.463, 9.916, 12.134], [7.541, 5.536, 7.717], [2.897, 3.779, 6.6], [3.378, 3.318, 10.994], [0.413, 10.182, 5.776], [8.28, 0.438, 8.976], [1.64, 7.37, 11.802], [4.138, 5.215, 8.438], [7.196, 8.347, 6.164], [1.378, 4.849, 10.988], [7.218, 8.231, 11.948], [0.253, 8.652, 10.024], [0.644, 1.052, 12.114], [1.621, 8.392, 9.21], [4.456, 1.913, 12.918], [1.435, 9.415, 8.016], [3.192, 10.084, 6.128], [8.231, 4.339, 5.475], [9.69, 1.624, 12.554], [5.116, 2.912, 7.901], [6.744, 0.899, 8.691], [8.339, 6.764, 9.96], [7.1, 5.345, 6.157], [7.702, 2.66, 7.202], [7.386, 6.855, 8.66], [3.02, 8.756, 9.938], [7.171, 6.848, 5.477], [1.835, 3.392, 10.401], [4.935, 5.77, 9.718], [3.463, 0.723, 12.496], [7.589, 3.09, 11.738], [4.15, 9.89, 9.926], [8.214, 7.017, 11.572], [7.02, 9.606, 11.141], [1.708, 10.411, 6.76], [7.702, 8.119, 7.694], [9.097, 1.572, 5.387], [4.046, 3.418, 12.495], [7.064, 4.127, 19.989], [4.488, 10.1, 8.357], [6.295, 1.896, 7.499], [1.744, 6.768, 9.191], [6.996, 7.26, 16.362], [5.653, 8.899, 6.182], [4.717, 10.113, 6.748], [10.487, 3.394, 6.689], [1.034, 2.05, 10.854], [2.15, 6.255, 10.715], [3.782, 6.134, 10.802], [5.429, 5.776, 25.906], [1.064, 7.239, 19.914], [5.566, 8.74, 16.687], [6.867, 9.279, 24.38], [2.908, 4.499, 21.744], [4.288, 3.706, 20.391], [2.714, 9.377, 19.69], [8.36, 0.39, 21.859], [10.974, 7.644, 21.759], [9.463, 9.078, 21.714], [9.602, 2.049, 21.958], [9.604, 4.007, 20.336], [2.987, 5.778, 25.855], [1.617, 2.278, 24.375], [10.679, 9.278, 25.906], [5.753, 0.529, 24.089], [1.872, 8.795, 17.246], [11.075, 2.611, 20.749], [3.644, 6.46, 20.199], [11.002, 7.528, 24.092], [1.367, 7.354, 15.921], [5.754, 7.527, 24.093], [5.316, 9.963, 18.419], [11.003, 4.029, 24.09], [1.609, 0.06, 18.214], [2.987, 2.278, 25.848], [6.032, 7.078, 20.645], [9.533, 4.027, 25.484], [6.87, 2.278, 24.385], [8.156, 3.836, 21.775], [10.679, 5.778, 25.906], [7.816, 7.544, 21.597], [1.623, 9.282, 22.231], [5.753, 4.027, 24.092], [3.028, 0.526, 23.893], [2.525, 3.52, 15.973], [1.618, 5.779, 24.38], [2.987, 9.282, 25.853], [4.281, 4.026, 25.481], [8.238, 2.281, 25.862], [8.281, 4.024, 23.899], [9.916, 7.327, 15.602], [2.735, 7.53, 18.689], [10.601, 5.494, 19.323], [8.28, 0.533, 23.9], [7.466, 9.778, 17.064], [8.28, 7.528, 23.898], [5.428, 9.277, 25.904], [4.281, 0.526, 25.478], [0.912, 0.998, 19.778], [6.867, 5.777, 24.382], [1.62, 4.33, 20.118], [4.282, 7.526, 25.482], [8.238, 9.281, 25.853], [10.067, 9.757, 18.197], [3.031, 4.029, 23.894], [9.48, 6.489, 21.003], [9.532, 7.527, 25.482], [10.681, 2.276, 25.904], [11.002, 0.527, 24.088], [1.557, 5.893, 22.292], [7.358, 5.659, 22.309], [5.428, 2.275, 25.907], [7.087, 2.192, 22.2], [4.513, 5.813, 22.307], [3.305, 9.998, 21.51], [8.238, 5.779, 25.855], [6.997, 9.372, 22.238], [1.989, 2.63, 22.141], [3.03, 7.528, 23.898], [1.618, 9.278, 24.378], [9.533, 0.527, 25.483], [4.981, 8.102, 14.71], [10.684, 3.811, 17.767], [4.282, 8.35, 21.742], [4.695, 0.752, 18.898], [8.309, 4.943, 15.503], [4.366, 7.556, 17.565], [3.859, 9.125, 14.583], [7.975, 8.304, 19.475], [3.387, 1.093, 18.204], [2.447, 8.546, 14.621], [5.385, 4.286, 12.688], [8.359, 9.762, 18.599], [5.293, 4.774, 17.942], [10.836, 2.848, 16.303], [5.572, 3.686, 19.188], [2.103, 4.307, 14.769], [8.522, 6.374, 16.356], [3.97, 9.852, 13.197], [5.693, 1.917, 18.526], [0.608, 3.854, 14.587], [2.883, 3.997, 13.462], [9.047, 6.015, 18.021], [9.277, 2.37, 15.898], [4.526, 0.763, 20.43], [4.666, 6.916, 21.266], [2.155, 5.824, 14.866], [1.507, 6.269, 17.611], [1.077, 1.255, 16.683], [8.072, 0.594, 19.775], [4.171, 10.072, 15.757]]}, "run_times": ["melt and quench of 2 cells with the learned potential PET-MAD, 64 runs (174 atoms): 2,265 to 5,448 s each on 4 vCPUs (AMD EPYC, Intel Xeon).", "r²SCAN relaxation, 127 runs (174 atoms): 117 to 1,138 s each on 16 vCPUs (AMD EPYC, Intel Xeon).", "HSE06 single point, 4 runs (174 atoms): 547 to 857 s each on 16 vCPUs (AMD EPYC)."]}